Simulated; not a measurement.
{"material": "amorphous Hf₇₇La₁₈Si₅ oxide", "nominal_atomic_percent": {"Hf": 26.46, "La": 6.19, "O": 65.64, "Si": 1.72}, "how_its_cells_were_made": "The learned potential PET-MAD-S 1.6 cooled 6 melts of about 99 atoms (starting temperature 4300 to 4500 K) at 95 to 99 K/ps, with its pressure corrected to DFT's, to 45% of their starting temperature, and then to 300 K in a few ps. VASP, in r²SCAN+rVV10 without spin, then relaxed each glass's atoms and volume at 0 K. Springs kept the hot anions from pairing. So fast a quench leaves more disorder than a real glass has, and the composition may really crystallise or unmix.", "cell": "Number 5 of 6. One cell's values scatter about the glass's.", "atoms_in_the_cell": {"Hf": 26, "La": 6, "O": 65, "Si": 2}, "structure": {"method": "A learned potential's quench, last relaxed in r²SCAN+rVV10 by our DFT code.", "cubic_cell_side_angstrom": 10.873, "positions_angstrom": {"Hf": [[0.1, 3.26, 5.51], [3.38, 2.21, 4.58], [4.62, 10.41, 9.03], [9.43, 0.14, 5.84], [6.1, 1.77, 0.92], [0.53, 8.08, 5.52], [5.89, 7.19, 3.23], [9.63, 5.41, 7.72], [6.19, 4.79, 6.01], [7.28, 2.16, 4.41], [1.0, 3.86, 2.16], [1.88, 5.29, 9.96], [9.52, 6.39, 0.23], [4.1, 4.15, 1.39], [1.34, 8.53, 9.24], [4.02, 3.08, 7.77], [3.79, 7.66, 0.04], [1.97, 0.03, 7.15], [1.16, 7.46, 2.21], [7.96, 7.85, 6.39], [3.79, 9.9, 2.57], [8.99, 5.38, 3.78], [9.22, 8.65, 3.12], [3.18, 5.36, 4.37], [6.61, 9.24, 0.49], [0.96, 0.22, 3.34]], "La": [[2.11, 1.28, 10.78], [9.37, 1.21, 0.96], [6.32, 5.11, 9.79], [5.29, 10.47, 5.59], [3.96, 7.37, 6.98], [7.34, 1.64, 8.49]], "O": [[10.01, 7.17, 6.74], [5.05, 5.13, 7.7], [7.61, 5.93, 7.08], [2.06, 10.63, 1.74], [10.21, 8.03, 1.45], [7.76, 2.26, 10.66], [9.26, 9.05, 5.19], [3.42, 1.17, 8.86], [3.41, 1.49, 6.43], [6.09, 8.38, 6.47], [9.91, 3.37, 7.67], [1.47, 8.59, 7.23], [4.12, 2.06, 1.12], [0.13, 5.12, 0.75], [10.79, 1.98, 9.84], [5.48, 3.0, 9.12], [2.27, 6.98, 5.24], [5.32, 8.57, 9.78], [1.01, 8.95, 3.6], [0.34, 5.84, 8.86], [1.79, 4.23, 5.37], [9.86, 10.6, 2.99], [8.47, 10.16, 10.51], [0.57, 1.87, 1.84], [5.41, 10.51, 1.69], [7.44, 8.78, 2.33], [4.29, 3.84, 5.57], [4.88, 8.73, 3.87], [5.98, 3.86, 0.92], [10.39, 6.97, 3.83], [2.97, 9.48, 10.21], [3.09, 8.13, 1.94], [4.6, 5.61, 2.76], [2.23, 3.75, 0.47], [9.74, 4.85, 5.68], [10.32, 3.91, 3.41], [8.51, 5.88, 1.84], [5.04, 6.25, 5.06], [1.81, 5.69, 2.8], [7.88, 7.76, 10.38], [6.73, 2.89, 6.42], [2.97, 3.56, 3.06], [3.97, 5.59, 10.79], [7.7, 7.06, 4.34], [5.89, 0.2, 7.69], [7.51, 0.29, 5.33], [9.52, 0.8, 7.75], [0.57, 10.42, 5.62], [5.54, 7.6, 1.21], [3.11, 0.1, 4.13], [2.88, 7.04, 9.02], [3.68, 9.75, 7.28], [10.26, 8.23, 9.7], [7.47, 1.67, 2.43], [1.61, 7.24, 0.16], [8.66, 5.32, 9.57], [8.37, 9.07, 8.0], [1.08, 10.54, 8.87], [2.55, 3.98, 8.61], [7.31, 4.26, 4.25], [0.89, 1.87, 7.15], [1.29, 1.91, 4.37], [5.33, 1.69, 4.17], [6.03, 0.26, 10.33], [9.42, 1.92, 4.99]], "Si": [[8.79, 8.88, 9.54], [10.57, 1.98, 8.26]]}}, "density": {"method": "The volume that VASP's r²SCAN+rVV10 gave after the learned potential's quench.", "known_error": "It was 4% from the measured density (root mean square) in 45 oxide glasses and dense films.", "g_per_cm3": 8.49}, "thermal_conductivity": {"method": "Calculated by the harmonic theory of Allen and Feldman, in r²SCAN+rVV10 without spin, by our plane-wave PAW DFT code. That relaxed the cell's atoms again at its volume, to 0.003 eV/Å, and found its force constants by perturbation theory, at 500 eV and Γ. They were interpolated to 4×4×4 wavevectors, with the long-ranged forces of the Born charges. A mode's diffusivity sums its couplings to the others by the heat flux, and we gave that sum's delta function a Gaussian's standard deviation of 1.1 meV, which is four spacings of the lower half of the modes. The modes have Bose–Einstein statistics, and the structure is frozen at every temperature. Anharmonicity, the long free paths of sound waves, any electrons' heat and a film's interfaces are left out.", "known_error": "It usually reads low, and it failed its check on films. For about 55 bulk oxide glasses at room temperature, it gave a median 0.8 of the measured value, and 0.65 to 1.1 for eight in ten. About a quarter of those were measured as diffusivities, which we multiplied by our own heat capacities. For 19 oxide and nitride films the median was 0.8 too, but that range was 0.5 to 1.6, and it predicted the changes between one laboratory's films no better than assuming none. In–Zn and In–Ga–Zn oxides read 0.45 to 0.75, and no oxide of Hf or Zr could be checked. Other temperatures are nearly unchecked, and the cold values can be much lower still, as Si₃N₄'s was at 100 K.", "at_300_k_w_per_m_k": 0.796, "along_x_y_and_z_at_300_k_w_per_m_k": [0.839, 0.799, 0.751], "by_temperature_w_per_m_k": {"100 K": 0.411, "150 K": 0.557, "200 K": 0.665, "250 K": 0.742, "300 K": 0.796, "400 K": 0.864, "500 K": 0.901, "600 K": 0.923}}, "dielectric_response": {"method": "Perturbation theory in r²SCAN+rVV10 by our DFT code, on a shifted 2×2×2 mesh, with the ions' part from the harmonic modes at Γ. One soft mode can dominate that part in a cell.", "known_error": "These weren't themselves checked against measurements. In 356 oxide cells both constants were a median 2% above those of a method in VASP, whose static constant erred by about 25% against measured oxides. That one was 1.6 to 1.8 times too high for five of nine films with much La or Zr, and only 0.4 to 0.6 of the four highest measured constants, those of Nb₂O₅, SrTa₂O₆, LaLuO₃ and a bismuth borate.", "electronic_dielectric_constant": 4.22, "static_dielectric_constant": 19.9, "mean_born_charges_e": {"Hf": 4.93, "La": 4.27, "O": -2.47, "Si": 3.46}}, "run_times": ["r²SCAN+rVV10 relaxation, perturbation theory with a field and Allen–Feldman sums in our DFT code (99 atoms): 934 s on 16 vCPUs (AMD EPYC)."]}